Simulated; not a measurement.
{"material": "Ru(0001) on MgF₂(110) (rutile structure)", "family": "metal films on oxides and halides", "design": {"metal": "Ru(0001)", "substrate": "MgF2(110)"}, "interface": "Ru(0001) on MgF₂(110) (rutile structure)", "metal_structure": "hcp", "model": "A clean film on a clean face, at 0 K. It is strained to a common cell with at least six of its atoms to a layer, and never to a smaller one or a multiple of that, even where the two lattices match, so it usually meets the face at many different sites. The work of adhesion is the work to part them, or twice the metal's surface energy if that is less. The contact angle follows from it by the Young–Dupré equation.", "method": "r²SCAN+rVV10 with PAW at 450 eV, in the DFT code. The learned potential PET-MAD searched for the face's reconstruction and the film's placing, and DFT relaxed the lowest that it found, with the ceramic's lower half held and the film's outer layers rigid. There is no dipole correction. Each material's crystal and surface energy, and an insulator's band edges, were calculated once beforehand, and aren't among this design's timed runs.", "check_against_measurements": {"summary": "The work of adhesion was compared with published wetting, mostly read at second hand (Harding 1970, Ogino 1973, Li 1992, Gladkikh 2015, and others). Nearly all is of liquid drops, whose works were divided by 0.78, the median ratio of the liquids' measured tensions to the calculated surface energies. On 46 pairs, changes were 0.73 J/m² off, against 0.84 for predicting none, but changes of substrate alone were no better than predicting none, and Fe, Co and Ni on silica came out about 1 J/m² too low. So the least change is supported only for a change of metal. A single contact angle, fitted to all pairs, does better, at 0.60. Pairs that reacted in the laboratory were left out, though some are allowed here, such as Ti on MgO. The angle was not scored, and the height and the barrier are unchecked. Three pairs that were found later, on Y₂O₃ and BaTiO₃, were missed by 0.4 to 0.6 J/m², and leave those figures nearly as they are. Only 16 of the listed crystals were compared, so the rest are unchecked, as are films of Sb, Bi and compounds.", "properties": {"work of adhesion": {"bar": "missed, with an error in a change of 0.73 J/m² where at most 0.45 was allowed, and 73% of signs right where 80% were needed", "least_change_taken_as_resolved": "0.8 J/m²"}}, "failed": {"a work of adhesion's change between two substrates": "an error in a change of 0.68 J/m², against a bar of 0.45 and 0.60 for predicting no change"}}, "work_of_adhesion_J_per_m2": 0.75, "work_to_part_J_per_m2": 0.75, "work_to_part_before_sides_relax_J_per_m2": 0.94, "work_to_part_by_PET_MAD_J_per_m2": 0.27, "contact_angle_degrees": 140, "metal_surface_energy_J_per_m2": 3.24, "ceramic_surface_energy_mean_of_both_faces_J_per_m2": 0.91, "first_layer_above_highest_ceramic_atom_angstrom": 2.16, "first_layer_to_nearest_ceramic_atom": {"Ru–F": {"least_angstrom": 2.28, "mean_angstrom": 2.94}, "Ru–Mg": {"least_angstrom": 3.41, "mean_angstrom": 3.59}}, "in_the_top_angstrom_of_a_cell_of_the_bare_face": "1 F", "area_angstrom2": 79.1, "film_principal_strains": [0.0401, 0.0075], "angle_as_laid_between_film_shortest_in_plane_bond_and_face_shortest_repeat_degrees": 23.2, "k_mesh": [4, 3, 1], "electron_barrier_with_HSE06_edges_eV": 3.16, "ceramic_HSE06_gap_on_its_mesh_eV": 9.54, "barrier_range_over_the_middle_atoms_eV": 1.16, "barrier_definition": "The bulk's HSE06 conduction edge, lined up on the electrostatic potential at the slab's middle atoms, less the slab's r²SCAN+rVV10 Fermi level. The range is the span of those atoms' line-ups. That span is between single sites of a thin, relaxed slab, and isn't the mean's error. In 173 test designs the innermost atoms alone moved the mean by at most about 0.25 eV.", "bulk_HSE06_and_r2SCAN_edges_seconds_on_16_CPUs": 7, "structure_relaxed_by_PET_MAD": {"cell_angstrom": [[-6.511, 3.038, 0.0], [-6.511, -9.115, 0.0], [0.0, 0.0, 28.517]], "elements": ["F", "F", "F", "F", "Mg", "Mg", "Mg", "Mg", "Mg", "Mg", "Mg", "Mg", "F", "F", "F", "F", "F", "F", "F", "F", "F", "F", "F", "F", "F", "F", "F", "F", "Mg", "Mg", "Mg", "Mg", "Mg", "Mg", "Mg", "Mg", "F", "F", "F", "F", "F", "F", "F", "F", "F", "F", "F", "F", "F", "F", "F", "F", "Mg", "Mg", "Mg", "Mg", "Mg", "Mg", "Mg", "Mg", "F", "F", "F", "F", "F", "F", "F", "F", "F", "F", "F", "F", "Ru", "Ru", "Ru", "Ru", "Ru", "Ru", "Ru", "Ru", "Ru", "Ru", "Ru", "Ru", "Ru", "Ru", "Ru", "Ru", "Ru", "Ru", "Ru", "Ru", "Ru", "Ru", "Ru", "Ru", "Ru", "Ru", "Ru", "Ru", "Ru", "Ru", "Ru", "Ru", "Ru", "Ru", "Ru", "Ru", "Ru", "Ru", "Ru", "Ru", "Ru", "Ru", "Ru", "Ru", "Ru", "Ru", "Ru", "Ru"], "positions_angstrom": [[-9.766, -6.081, 5.5], [-9.766, -3.042, 5.5], [-3.255, -0.004, 5.5], [-3.255, -3.042, 5.5], [-9.764, -4.561, 6.635], [-9.764, -1.523, 6.635], [-3.253, 1.515, 6.635], [-3.253, -1.523, 6.635], [-6.509, -6.079, 6.85], [-6.509, -3.041, 6.85], [-6.509, 3.035, 6.85], [-6.509, -0.003, 6.85], [-11.793, -4.56, 6.673], [-5.281, -4.56, 6.673], [-5.281, 1.516, 6.673], [-5.281, -1.522, 6.673], [-7.736, -4.56, 6.669], [-7.736, -1.522, 6.669], [-7.736, -7.598, 6.669], [-1.224, -1.522, 6.669], [-9.764, -6.079, 8.052], [-9.764, -3.04, 8.052], [-3.253, -0.002, 8.052], [-3.253, -3.04, 8.052], [-6.511, -6.077, 8.766], [-6.511, -3.039, 8.766], [-6.511, 3.038, 8.766], [-6.511, -0.0, 8.766], [-6.511, -4.557, 10.04], [-6.511, -1.519, 10.04], [-6.511, -7.596, 10.04], [-6.511, 1.519, 10.04], [-9.767, -6.076, 10.04], [-9.767, -3.038, 10.04], [-3.256, -0.0, 10.04], [-3.256, -3.038, 10.04], [-8.483, -4.557, 10.04], [-8.483, -1.519, 10.04], [-8.483, -7.596, 10.04], [-1.971, -1.519, 10.04], [-11.052, -4.557, 10.04], [-4.54, -4.557, 10.04], [-4.54, 1.519, 10.04], [-4.54, -1.519, 10.04], [-6.516, -6.079, 11.355], [-6.504, -3.039, 11.361], [-6.525, 3.037, 11.363], [-6.514, -0.002, 11.371], [-9.761, -6.075, 12.004], [-9.771, -3.047, 12.003], [-3.26, -0.01, 12.029], [-3.248, -3.034, 12.024], [-9.773, -4.558, 13.28], [-9.754, -1.548, 13.279], [-3.274, 1.542, 13.287], [-3.258, -1.525, 13.356], [-6.514, -6.077, 13.339], [-6.506, -3.049, 13.332], [-6.52, 3.042, 13.333], [-6.514, -0.004, 13.362], [-11.768, -4.541, 13.325], [-5.237, -4.579, 13.35], [-5.263, 1.513, 13.347], [-5.237, -1.522, 13.398], [-7.776, -4.577, 13.332], [-7.762, -1.524, 13.353], [-7.789, -7.577, 13.379], [-1.276, -1.525, 13.401], [-9.942, -6.036, 14.502], [-9.625, -3.08, 14.51], [-3.21, 0.077, 14.531], [-3.296, -3.131, 14.524], [-10.05, -0.818, 16.707], [-7.308, -1.19, 16.713], [-11.198, 1.633, 16.756], [-11.733, -3.228, 16.713], [-8.975, -3.414, 16.676], [-12.788, -0.711, 16.696], [-13.296, -5.452, 16.71], [-10.59, -5.78, 16.668], [-14.356, -2.936, 16.725], [-14.886, -7.768, 16.751], [-12.266, -8.013, 16.719], [-16.03, -5.324, 16.703], [-11.482, -1.613, 18.738], [-8.794, -1.861, 18.735], [-12.592, 0.898, 18.76], [-13.118, -3.872, 18.76], [-10.401, -4.169, 18.726], [-14.216, -1.334, 18.738], [-14.739, -6.168, 18.758], [-12.026, -6.399, 18.739], [-15.846, -3.669, 18.729], [-9.866, 0.673, 18.771], [-13.656, -8.712, 18.768], [-17.46, -5.899, 18.764], [-10.054, -0.928, 20.889], [-7.341, -1.181, 20.889], [-11.14, 1.604, 20.889], [-11.682, -3.207, 20.889], [-8.969, -3.46, 20.889], [-12.767, -0.675, 20.889], [-13.31, -5.485, 20.889], [-10.597, -5.739, 20.889], [-14.395, -2.954, 20.889], [-14.938, -7.764, 20.889], [-12.225, -8.017, 20.889], [-16.023, -5.232, 20.889], [-11.501, -1.603, 23.017], [-8.788, -1.856, 23.017], [-12.586, 0.928, 23.017], [-13.129, -3.882, 23.017], [-10.416, -4.135, 23.017], [-14.214, -1.35, 23.017], [-14.757, -6.161, 23.017], [-12.044, -6.414, 23.017], [-15.842, -3.629, 23.017], [-9.873, 0.675, 23.017], [-13.672, -8.692, 23.017], [-17.47, -5.907, 23.017]]}, "structure_relaxed_by_DFT": {"cell_angstrom": [[-6.511, 3.038, 0.0], [-6.511, -9.115, 0.0], [0.0, 0.0, 28.517]], "elements": ["F", "F", "F", "F", "Mg", "Mg", "Mg", "Mg", "Mg", "Mg", "Mg", "Mg", "F", "F", "F", "F", "F", "F", "F", "F", "F", "F", "F", "F", "F", "F", "F", "F", "Mg", "Mg", "Mg", "Mg", "Mg", "Mg", "Mg", "Mg", "F", "F", "F", "F", "F", "F", "F", "F", "F", "F", "F", "F", "F", "F", "F", "F", "Mg", "Mg", "Mg", "Mg", "Mg", "Mg", "Mg", "Mg", "F", "F", "F", "F", "F", "F", "F", "F", "F", "F", "F", "F", "Ru", "Ru", "Ru", "Ru", "Ru", "Ru", "Ru", "Ru", "Ru", "Ru", "Ru", "Ru", "Ru", "Ru", "Ru", "Ru", "Ru", "Ru", "Ru", "Ru", "Ru", "Ru", "Ru", "Ru", "Ru", "Ru", "Ru", "Ru", "Ru", "Ru", "Ru", "Ru", "Ru", "Ru", "Ru", "Ru", "Ru", "Ru", "Ru", "Ru", "Ru", "Ru", "Ru", "Ru", "Ru", "Ru", "Ru", "Ru"], "positions_angstrom": [[-9.766, -6.081, 5.5], [-9.766, -3.042, 5.5], [-3.255, -0.004, 5.5], [-3.255, -3.042, 5.5], [-9.764, -4.561, 6.635], [-9.764, -1.523, 6.635], [-3.253, 1.515, 6.635], [-3.253, -1.523, 6.635], [-6.509, -6.079, 6.85], [-6.509, -3.041, 6.85], [-6.509, 3.035, 6.85], [-6.509, -0.003, 6.85], [-11.793, -4.56, 6.673], [-5.281, -4.56, 6.673], [-5.281, 1.516, 6.673], [-5.281, -1.522, 6.673], [-7.736, -4.56, 6.669], [-7.736, -1.522, 6.669], [-7.736, -7.598, 6.669], [-1.224, -1.522, 6.669], [-9.764, -6.079, 8.052], [-9.764, -3.04, 8.052], [-3.253, -0.002, 8.052], [-3.253, -3.04, 8.052], [-6.511, -6.077, 8.766], [-6.511, -3.039, 8.766], [-6.511, 3.038, 8.766], [-6.511, -0.0, 8.766], [-6.511, -4.557, 10.04], [-6.511, -1.519, 10.04], [-6.511, -7.596, 10.04], [-6.511, 1.519, 10.04], [-9.767, -6.076, 10.04], [-9.767, -3.038, 10.04], [-3.256, 0.0, 10.04], [-3.256, -3.038, 10.04], [-8.483, -4.557, 10.04], [-8.483, -1.519, 10.04], [-8.483, -7.596, 10.04], [-1.971, -1.519, 10.04], [-11.052, -4.557, 10.04], [-4.54, -4.557, 10.04], [-4.54, 1.519, 10.04], [-4.54, -1.519, 10.04], [-6.515, -6.076, 11.33], [-6.507, -3.036, 11.347], [-6.52, 3.036, 11.344], [-6.513, -0.0, 11.343], [-9.768, -6.075, 11.991], [-9.772, -3.04, 11.99], [-3.266, -0.004, 12.007], [-3.252, -3.035, 12.005], [-9.776, -4.555, 13.271], [-9.759, -1.541, 13.282], [-3.276, 1.54, 13.286], [-3.26, -1.521, 13.321], [-6.519, -6.075, 13.322], [-6.51, -3.045, 13.349], [-6.523, 3.045, 13.342], [-6.516, -0.001, 13.341], [-11.766, -4.54, 13.293], [-5.238, -4.574, 13.316], [-5.261, 1.517, 13.32], [-5.236, -1.516, 13.351], [-7.785, -4.572, 13.299], [-7.772, -1.518, 13.32], [-7.797, -7.579, 13.322], [-1.284, -1.524, 13.349], [-9.91, -6.034, 14.51], [-9.658, -3.075, 14.517], [-3.224, 0.058, 14.529], [-3.293, -3.105, 14.525], [-10.045, -0.828, 16.699], [-7.302, -1.204, 16.682], [-11.198, 1.635, 16.718], [-11.741, -3.234, 16.69], [-8.976, -3.418, 16.675], [-12.794, -0.704, 16.677], [-13.287, -5.457, 16.686], [-10.6, -5.777, 16.669], [-14.353, -2.956, 16.696], [-14.893, -7.77, 16.721], [-12.279, -8.013, 16.692], [-16.02, -5.301, 16.7], [-11.489, -1.617, 18.701], [-8.784, -1.863, 18.706], [-12.586, 0.904, 18.708], [-13.117, -3.875, 18.705], [-10.409, -4.163, 18.706], [-14.211, -1.349, 18.696], [-14.732, -6.173, 18.711], [-12.035, -6.407, 18.706], [-15.84, -3.661, 18.707], [-9.872, 0.674, 18.73], [-13.657, -8.714, 18.709], [-17.469, -5.91, 18.726], [-10.056, -0.926, 20.802], [-7.342, -1.179, 20.802], [-11.141, 1.606, 20.802], [-11.683, -3.205, 20.802], [-8.97, -3.458, 20.802], [-12.769, -0.673, 20.802], [-13.311, -5.483, 20.802], [-10.598, -5.736, 20.802], [-14.396, -2.952, 20.802], [-14.939, -7.762, 20.802], [-12.226, -8.015, 20.802], [-16.024, -5.23, 20.802], [-11.502, -1.601, 22.93], [-8.789, -1.854, 22.93], [-12.588, 0.931, 22.93], [-13.13, -3.88, 22.93], [-10.417, -4.133, 22.93], [-14.216, -1.348, 22.93], [-14.758, -6.158, 22.93], [-12.045, -6.412, 22.93], [-15.844, -3.627, 22.93], [-9.875, 0.677, 22.93], [-13.673, -8.69, 22.93], [-17.471, -5.905, 22.93]]}, "run_times": ["search of a film's placings with PET-MAD (120 atoms): 76 s on 16 vCPUs (AMD EPYC).", "r²SCAN+rVV10 relaxation of a slab, 5 runs (48 to 120 atoms): 50 to 291 s each on 16 vCPUs (AMD EPYC, Intel Xeon).", "r²SCAN+rVV10 levels of a slab (120 atoms): 106 s on 16 vCPUs (Intel Xeon)."]}